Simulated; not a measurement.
{"formula": "Ag2CuF6", "space_group": "P2_1/c", "property": "altermagnetism and spin splitting", "method": {"name": "r²SCAN+U (U = 3 eV on Cu)", "program": "dft", "known_error": "Its classing of a given order agreed with a second analysis for all 137 antiferromagnets in our tests, so it is as sure as the calculated order and structure."}, "notes": ["The remaining notes are on the crystal's structure and ground state.", "r²SCAN+U can choose the wrong magnetic order, or give one to a crystal that really has none.", "Where Cu is beyond divalent, the gap and the moments can be false: r²SCAN with a U gave both to LaCuO₃, whose films are paramagnetic metals (Wang et al., arXiv:2504.07369, 2025)."], "caution": "The crystal's structure or ground state is in some doubt; see the notes after the results.", "values": {"is_altermagnet": false, "largest_spin_moment_within_a_sphere_μB": 0.79, "best_other_order_less_best_altermagnet_meV_per_magnetic_atom": -2.5}, "structure": {"cell": {"a": 5.602, "b": 4.974, "c": 10.413, "beta": 114.25}, "sites": [["Ag", "4e", 0.3164, 0.0264, 0.8186], ["Cu", "2a", 0, 0, 0], ["F", "4e", -0.0138, 0.7268, 0.6471], ["F", "4e", 0.2646, 0.7082, 0.4752], ["F", "4e", 0.3632, 0.1986, 0.1801]], "relaxed_in": "r²SCAN+U (U = 3 eV on Cu)", "starting_structure": "a calculated one from the Alexandria database"}, "ground_state": {"method": "r²SCAN+U", "program": "dft", "energy_above_hull_meV_per_atom": 57, "magnetic_order": "antiferromagnetic"}, "notes_on_the_results": {"notes": ["In the calculated order, spins are opposed in half of the Ag–Cu pairs at 3.08 Å and in none of the Ag–Ag pairs at 3.49 Å. The real crystal's pattern can be another.", "It isn't an altermagnet, since a translation takes one spin's atoms to the other's, which makes the two spins' bands the same at every k-point. Of the orders that were searched, the best altermagnet lies 2.5 meV per Ag or Cu atom higher. That compares the best order of each sort on the structure and k-points of the search's rougher runs, and so leaves out what each gains by relaxing.", "The remaining notes are on the crystal's structure and ground state.", "Another structure of this formula, one from OQMD in space group P4_2/mnm, lies 13 meV per atom below the crystal.", "In its magnetic order, a distortion shifts atoms by up to 0.01 Å, which is averaged out in the structure that is given.", "The crystal has moments on Ag, which has no U, and in our tests on such compounds the gap in r²SCAN+U was typically a third of HSE06's."]}}